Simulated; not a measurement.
{"formula": "Fe2TaS3", "space_group": "P2_1/m", "property": "magnetic moments under pressure", "method": {"name": "r²SCAN+rVV10, from cells of slightly less and more volume with the shape and atoms relaxed, at 0 K", "program": "dft", "known_error": "In our tests of r²SCAN on three strongly magnetic metals, the net moment's fall with pressure was within 12% of the measured one in two of them, but three times too small in YFe₂, and in 29 crystals whose d ln m/d ln V was 1 or more, another meta-GGA found no magnetic order in half, and typically differed by a factor of two in the rest."}, "notes": ["Its molecules, chains or layers are only weakly bound to one another, so the modulus, and any slope per GPa, is rough.", "The values leave out spin–orbit coupling.", "The remaining notes are on the crystal's structure and ground state.", "Without a U, r²SCAN+rVV10 can turn an insulating sulfide or selenide with moments into a metal, as r²SCAN did GaV₄S₈ in our tests, though most such metals had no gap in HSE06 either.", "r²SCAN+rVV10 can give a metal moments that are too large, or that the real one lacks, and can choose the wrong order.", "r²SCAN puts the magnetic metals Cr, Fe and Co too low in energy beside many of their compounds, so this crystal's energy above the hull may be too high."], "caution": "The crystal's structure or ground state is in some doubt; see the notes after the results.", "structure": {"cell": {"a": 6.927, "b": 3.376, "c": 9.422, "beta": 99.92}, "sites": [["Fe", "2e", 0.0548, 0.25, 0.4271], ["Fe", "2e", 0.5964, 0.25, 0.0838], ["Ta", "2e", 0.2545, 0.25, 0.7124], ["S", "2e", 0.5877, 0.25, 0.8336], ["S", "2e", 0.7149, 0.25, 0.4849], ["S", "2e", 0.9299, 0.25, 0.176]], "relaxed_in": "r²SCAN+rVV10", "starting_structure": "a guess, made by putting other elements into a known structure and scaling its cell"}, "values": {"log_moment_slope_with_log_volume": 0.35, "hydrostatic_bulk_modulus_GPa": 28.9}, "ground_state": {"method": "r²SCAN+rVV10", "program": "dft", "energy_above_hull_meV_per_atom": 158, "magnetic_order": "ferrimagnetic", "kind_of_order_is_decided_in_this_method": false}, "notes_on_the_results": {"notes": ["With 2% less and more volume (steps of 0.02 in ln V), and the shape and atoms relaxed, in the same magnetic order, the pressure changes by +0.64 and −0.52 GPa, which is a bulk modulus of 28.9 GPa. Each 1% of volume changes a by 0.59%, b by 0.17% and c by 0.36%, and the angles too.", "The integral of the spin density's size, which is 1.09 μB per atom, changes by −0.72% when squeezed and by +0.68% when stretched, so d ln m/d ln V is 0.35. The net moment changes by −0.006 and +0.008 μB per formula unit.", "The remaining notes are on the crystal's structure and ground state.", "The magnetic order is undecided, since the lowest states are too close to rank with confidence."]}, "run_times": {"this_property": ["r²SCAN+rVV10 relaxation in a fixed cell, 9 runs (12 atoms, 400 k-points, spin-polarised): from 38 s (2 steps) to 96 s (5 steps) on 16 vCPUs, summing to 9.6 min."]}}